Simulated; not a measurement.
{"formula": "URhSn", "space_group": "P-62m", "property": "plasma frequency and Fermi velocity", "method": {"name": "r²SCAN", "program": "The DFT code and BoltzTraP2 26.3.1", "known_error": "In our tests on 28 metals, its plasma frequencies missed the measured ones by 13% in the median and were mostly too high, most of all in the magnets Fe and FeSn, at 1.7 and 2.6 times the measured."}, "notes": ["BoltzTraP2 interpolated the bands from 1802 irreducible k-points. The sums over the Fermi surface are at 300 K, without spin–orbit coupling, averaged over magnetic domains. The plasma frequency is Drude's, unscreened. All electrons are taken to have one mean free path λ, which isn't calculated. Correlations that make electrons heavier are left out.", "In reality an actinide's 5f bands are much changed by spin–orbit coupling and by correlation, which are left out, so these figures are only a rough guide wherever those bands reach the Fermi level.", "These are the figures of the magnetic order that is given, and can change much with that order.", "The remaining notes are on the crystal's structure and ground state.", "A partly filled 5f shell has several states in r²SCAN, and a calculation can end in one that is up to 0.1 eV per atom above the lowest, with another gap and another ranking of the magnetic orders. In our tests, r²SCAN's volumes for metals with moments on uranium ran from 4% too small to 7% too large.", "DFT can miss strong correlation in the 5f bands of uranium, so the real states at the Fermi level may be quite different.", "r²SCAN can give a metal moments that are too large, or that the real one lacks, and can choose the wrong order."], "caution": "The crystal's structure or ground state is in some doubt; see the notes after the results.", "values": {"plasma_frequency_eV": 1.18, "rms_fermi_velocity_1e5_m_per_s": 1.17, "resistivity_times_mean_free_path_1e-16_ohm_m2": 45.8, "lowest_plasma_frequency_eV": 1.0, "highest_plasma_frequency_eV": 1.25, "resistivity_times_mean_free_path_along_best_axis_1e-16_ohm_m2": 40.5, "resistivity_times_mean_free_path_along_worst_axis_1e-16_ohm_m2": 62.0}, "structure": {"cell": {"a": 7.388, "c": 4.072}, "sites": [["U", "3f", 0.4153, 0, 0], ["Rh", "1a", 0, 0, 0], ["Rh", "2d", "1/3", "2/3", 0.5], ["Sn", "3g", 0.7487, 0, 0.5]], "relaxed_in": "r²SCAN", "starting_structure": "a calculated one from the Materials Project"}, "ground_state": {"method": "r²SCAN", "program": "dft", "energy_above_hull_meV_per_atom": 0, "magnetic_order": "antiferromagnetic", "kind_of_order_is_decided_in_this_method": false}, "notes_on_the_results": {"notes": ["The plasma frequency is 1.25 eV in the ab plane and 1.00 along c, with a root mean square of 1.18. On their own k-mesh, these sums have 0.83 states per eV and atom at the Fermi level.", "The resistivity times λ is 40.5 × 10⁻¹⁶ Ω m² in the ab plane and 62.0 along c, with a harmonic mean of 45.8.", "The remaining notes are on the crystal's structure and ground state.", "Learned potentials relaxed some other structures of this formula and put them higher, and DFT didn't calculate them, so one may still be lower.", "The ground state's moments on uranium are the spins alone, without the orbital moments that spin–orbit coupling brings. The real moments on uranium, and their order, may be quite different, and in many such metals they vanish.", "The magnetic order is undecided, since the lowest states are too close to rank with confidence.", "In its magnetic order, a distortion strains the crystal by up to 0.2%, which is averaged out in the structure that is given."]}, "run_times": {"this_property": ["r²SCAN single point with band energies, 14 runs (18 atoms, 288 k-points, spin-polarised): from 6.1 min (bands at 48 k-points) to 15 min (bands at 328 k-points) on 16 vCPUs (AMD EPYC), summing to 2.8 h.", "BoltzTraP2, band interpolation and Boltzmann transport, 5 runs (18 atoms, 22 bands): from 6 s (655 irreducible k-points) to 35 s (1,802 irreducible k-points) on 4 vCPUs, summing to 64 s.", "Together these used 45 vCPU-hours."]}}